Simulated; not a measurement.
{"formula": "La3Au2In", "space_group": "P4/mmm", "property": "relaxed structure and formation energy", "method": {"name": "r²SCAN", "program": "our DFT code", "known_error": "On alloys and other crystals with few anions or none in our tests, it missed measured formation enthalpies by 0.05 eV per atom and volumes by 1.5% on average. Its competing phases and elements may have used any of our builds. Put on one zero, their energies agreed within 0.13 meV per atom in nine of ten, but about one magnetic run in fifty ended in another state."}, "notes": ["A learned potential took the relaxation's first steps, and DFT finished it. No distortion of lower symmetry was looked for, except any that an order of spins or orbitals brings, so the crystal may be unstable against one.", "The values with spin–orbit coupling rest on a further run, with no atom moved. All the others leave it out. In our tests on six compounds, our DFT code and VASP differed by 0.01 eV per atom on average in the coupling's effect on the formation energy.", "The hull is built from a list of measured and predicted phases of these elements, in the same method. Most of those were relaxed by a learned potential and then loosely by DFT, which in a few left the potential's cell as it was.", "In our tests the cohesive energies of 22 transition metals missed by 0.4 eV per atom on average, and a compound carries its elements' errors in proportion.", "The states at the Fermi level are averaged over about 0.1 eV.", "A label such as La1 counts that element's sites, in the structure's order.", "The formation energy is relative to double hcp La, fcc Au and tetragonal In.", "Our list of phases has no other structure of this formula, so none was compared."], "values": {"formation_energy_eV_per_atom": -0.77, "energy_above_hull_meV_per_atom": 50, "cohesive_energy_eV_per_atom": 4.28, "band_gap_eV": 0.0, "states_at_fermi_level_per_eV_per_atom": 0.78, "unenhanced_sommerfeld_coefficient_mJ_per_K2_per_mol_of_atoms": 1.83, "density_g_per_cm3": 9.1, "volume_Å3_per_atom": 28.15, "magnetic_order": "none", "formation_energy_with_spin_orbit_eV_per_atom": -0.783, "band_gap_with_spin_orbit_eV": 0.0, "states_at_fermi_level_with_spin_orbit_per_eV_per_atom": 0.76, "dimensions_of_bonding": 3, "is_polar": false, "nearest_neighbours_Å": {"La–Au": 3.26, "La–In": 3.43}, "neighbours": {"La1": "8 Au at 3.27 Å and 6 La (2 at 3.75 and 4 at 3.78 Å)", "La2": "4 Au at 3.26 Å, 4 In at 3.43 Å and 5 La (1 at 3.75 and 4 at 3.78 Å)", "Au": "8 La (4 at 3.26 and 4 at 3.27 Å)", "In": "8 La at 3.43 Å"}, "shortest_distances_of_other_pairs_Å": {"Au–Au": 3.75, "In–In": 3.78}, "lowest_mixture_of_other_formulas": [{"formula": "LaAu", "space_group": "Cmcm", "share_of_atoms": 0.667, "formation_energy_eV_per_atom": -0.9, "structure_is_from": "the Materials Project"}, {"formula": "LaIn", "space_group": "I4/mmm", "share_of_atoms": 0.333, "formation_energy_eV_per_atom": -0.66, "structure_is_from": "our own calculations"}], "energy_above_that_mixture_meV_per_atom": 50}, "structure": {"cell": {"a": 3.783, "c": 11.804}, "sites": [["La", "1a", 0, 0, 0], ["La", "2g", 0, 0, 0.3175], ["Au", "2h", 0.5, 0.5, 0.159], ["In", "1d", 0.5, 0.5, 0.5]], "relaxed_in": "r²SCAN", "before_relaxation": {"source": "a calculated one from the Alexandria database", "space_group": "P4/mmm", "cell": {"a": 3.774, "c": 11.913}, "sites": [["La", "1a", 0, 0, 0], ["La", "2g", 0, 0, 0.3178], ["Au", "2h", 0.5, 0.5, 0.1599], ["In", "1d", 0.5, 0.5, 0.5]]}}, "notes_on_the_results": {"notes": ["No lower state came from starting with parallel or opposed spins. The first, coarse run had moments, which died in the relaxation."]}, "run_times": {"relaxation_and_ground_state": ["The learned potential PET-MAD, first guess at the structure, which DFT may not use (6 atoms): 20 s on 4 vCPUs (AMD EPYC).", "Our DFT code, r²SCAN single point, 13 runs: from 8 s (6 atoms, 243 k-points, light settings) to 31 s (12 atoms, 98 k-points, spin-polarised, light settings) on 4 vCPUs (AMD EPYC), summing to 3.3 min.", "Our DFT code, r²SCAN single point (12 atoms, 128 k-points, spin-polarised, light settings): 17 s on 16 vCPUs (AMD EPYC).", "Our DFT code, r²SCAN relaxation, 2 runs (6 atoms, 256 k-points, spin-polarised, 5 steps): 12 to 15 s each on 16 vCPUs (AMD EPYC).", "Our DFT code, r²SCAN single point with band energies (6 atoms, 256 k-points, bands at 126 k-points): 17 s on 4 vCPUs (AMD EPYC).", "Our DFT code, r²SCAN single point with density of states (6 atoms, 128 k-points, 1,024-point k-mesh for the density of states): 16 s on 4 vCPUs (AMD EPYC).", "Our DFT code, r²SCAN+SOC single point with density of states (6 atoms, 128 k-points, 1,024-point k-mesh for the density of states): 19 s on 16 vCPUs (AMD EPYC).", "Together these used 34 vCPU-minutes."]}}